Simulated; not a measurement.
{"formula": "TaNi3Se4", "space_group": "P-43m", "property": "orbital make-up of the electronic states", "method": {"name": "r²SCAN, with Löwdin's projections of the states", "program": "our DFT code", "known_error": "In our tests on 61 crystals, our DFT code and VASP agreed within 0.05 eV on a centre and 1 point on a share nine times in ten, but another choice of orbitals often changes a share by 10 to 60% of itself, and typically moves a centre by 0.1 eV, or by 0.3 for an early metal's d and 0.7 for a metal's p."}, "notes": ["Our DFT code projects the states on free atoms' orbitals, made orthogonal by Löwdin's method, and our own script averages over energy, so counts and shares are approximate.", "A shell's centre is the mean energy of the middle 80% of its filled states, over all its element's atoms, and its marks are the means around their 10% and 90% points. Its count includes its share of the bonds, so a formally empty shell has one too.", "Energies are from the Fermi level, and states are counted down to −12 eV, or −17 for Ta 5d and Se 4p. A shell may have gaps between its marks, so its centre is a mean and needn't be a level. Weight in a distant band can pull a mark far out, and the centre too.", "Densities of states are of both spins, and are converged to about 5%, except beside narrow peaks and in dips. Those at the Fermi level are averaged over about 0.1 eV, so beside a steep edge they take in its tail.", "The rest of the states lies in shells that aren't named, such as most elements' outer s, or in no orbital, as between the atoms. Most metals' empty p shells aren't projected on, so their neighbours' counts and shares take in part of that weight.", "These states are calculated without spin–orbit coupling, which would split Se 4p and Ta 5d.", "The remaining notes are on the crystal's structure and ground state.", "Without a U, r²SCAN can turn an insulating sulfide or selenide with moments into a metal, as r²SCAN did GaV₄S₈ in our tests, though most such metals had no gap in HSE06 either.", "r²SCAN can give a metal moments that are too large, or that the real one lacks, and can choose the wrong order."], "structure": {"cell": {"a": 5.518}, "sites": [["Ni", "3c", 0, 0.5, 0.5], ["Ta", "1b", 0.5, 0.5, 0.5], ["Se", "4e", 0.2444, 0.2444, 0.2444]], "relaxed_in": "r²SCAN", "starting_structure": "a calculated one from the Alexandria database"}, "values": {"filled_shells": {"Ni 3d": {"electrons_per_atom": 8.8, "centre_eV": -1.78, "lower_mark_eV": -3.9, "upper_mark_eV": -0.5}, "Ta 5d": {"electrons_per_atom": 4.2, "centre_eV": -3.32, "lower_mark_eV": null, "upper_mark_eV": -0.8}, "Se 4p": {"electrons_per_atom": 4.5, "centre_eV": -3.9, "lower_mark_eV": -5.5, "upper_mark_eV": -1.4}}, "states_at_the_fermi_level_per_eV_per_atom": 0.32, "mean_states_per_eV_per_atom_in_ranges_from_the_fermi_level": {"−1.5 to 0 eV": 1.24, "−0.3 to 0 eV": 0.42, "0 to 0.3 eV": 0.39, "0 to 1.5 eV": 0.25}, "shares_at_the_fermi_level_percent": {"Ni 3d": 75, "Se 4p": 17, "Ta 5d": 4, "the rest": 3}, "states_at_the_fermi_level_per_eV_per_atom_of_its_element": {"Ni 3d": 0.64, "Ta 5d": 0.1, "Se 4p": 0.11}}, "ground_state": {"method": "r²SCAN", "program": "our DFT code", "energy_above_hull_meV_per_atom": 61, "magnetic_order": "ferromagnetic"}, "notes_on_the_results": {"notes": ["Part of Ta 5d lies far down, among the s bands, which pull its lower mark down to −8.4 eV, so that isn't given as a value.", "Within 1.5 eV of the Fermi level the density of states, per eV and atom and averaged over about 0.1 eV, is highest (2.21) at −1.25 eV. It stays above half of that from −2.38 to −0.93 eV, which reaches beyond those 1.5 eV. Unaveraged, it is under 0.002, as in a gap or a very light band, from about +0.87 to +1.67 eV."]}, "run_times": {"this_property": ["Our DFT code, r²SCAN single point with density of states (8 atoms, 6×6×6 k-mesh, 12×12×12 k-mesh for the density of states, spin-polarised): 38 s on 16 vCPUs (AMD EPYC)."]}}